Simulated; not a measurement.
{"formula": "CaCo4As2", "space_group": "P4_2/mnm", "property": "orbital make-up of the electronic states", "method": {"name": "r²SCAN, with Löwdin's projections of the states", "program": "our DFT code", "known_error": "In our tests on 61 crystals, our DFT code and VASP agreed within 0.05 eV on a centre and 1 point on a share nine times in ten, but another choice of orbitals often changes a share by 10 to 60% of itself, and typically moves a centre by 0.1 eV, or by 0.3 for an early metal's d and 0.7 for a metal's p."}, "notes": ["Our DFT code projects the states on free atoms' orbitals, made orthogonal by Löwdin's method, and our own script averages over energy, so counts and shares are approximate.", "A shell's centre is the mean energy of the middle 80% of its filled states, over all its element's atoms, and its marks are the means around their 10% and 90% points. Its count includes its share of the bonds, so a formally empty shell has one too.", "Energies are from the Fermi level, and states are counted down to −12 eV, or −17 for As 4s and As 4p. A shell may have gaps between its marks, so its centre is a mean and needn't be a level. Weight in a distant band can pull a mark far out, and the centre too.", "Densities of states are of both spins, and are converged to about 5%, except beside narrow peaks and in dips. Those at the Fermi level are averaged over about 0.1 eV, so beside a steep edge they take in its tail.", "The rest of the states lies in shells that aren't named, such as most elements' outer s, or in no orbital, as between the atoms. Most metals' empty p shells aren't projected on, so their neighbours' counts and shares take in part of that weight.", "The empty d shell of Ca is projected on for the shares, and not for the counts.", "The d shell of Ca is wide enough to take in part of the neighbours' states, so its weight at the Fermi level can be too high.", "The remaining notes are on the crystal's structure and ground state.", "r²SCAN puts the magnetic metals Cr, Fe and Co too low in energy beside many of their compounds, so one that has been made can seem unstable, most of all where that element is among its competing phases.", "r²SCAN can give a metal moments that are too large, or that the real one lacks, and can choose the wrong order."], "values": {"filled_shells": {"Co 3d": {"electrons_per_atom": 7.8, "centre_eV": -2.34, "lower_mark_eV": -4.4, "upper_mark_eV": -0.6}, "As 4s": {"electrons_per_atom": 1.7, "centre_eV": -12.0, "lower_mark_eV": -12.7, "upper_mark_eV": -7.6}, "As 4p": {"electrons_per_atom": 4.2, "centre_eV": -4.12, "lower_mark_eV": -6.3, "upper_mark_eV": -1.0}}, "states_at_the_fermi_level_per_eV_per_atom": 0.7, "mean_states_per_eV_per_atom_in_ranges_from_the_fermi_level": {"−1.5 to 0 eV": 1.07, "−0.3 to 0 eV": 0.79, "0 to 0.3 eV": 0.59, "0 to 1.5 eV": 0.66}, "shares_at_the_fermi_level_percent": {"Co 3d": 76, "As 4p": 14, "Ca 3d": 4, "As 4s": 1, "the rest": 5}, "states_at_the_fermi_level_per_eV_per_atom_of_its_element": {"Ca 3d": 0.18, "Co 3d": 0.93, "As 4s": 0.02, "As 4p": 0.35}}, "structure": {"cell": {"a": 7.248, "c": 3.816}, "sites": [["Ca", "2a", 0, 0, 0], ["Co", "8i", 0.1449, 0.5844, 0], ["As", "4f", 0.2829, 0.2829, 0]], "relaxed_in": "r²SCAN", "starting_structure": "a calculated one from the Alexandria database"}, "ground_state": {"method": "r²SCAN", "program": "our DFT code", "energy_above_hull_meV_per_atom": 99, "magnetic_order": "ferromagnetic"}, "notes_on_the_results": {"notes": ["Within 1.5 eV of the Fermi level the density of states, per eV and atom and averaged over about 0.1 eV, is highest (1.51) at −0.90 eV. Within 1.5 eV of the Fermi level it is lowest (0.38) at +0.35 eV."]}, "run_times": {"this_property": ["Our DFT code, r²SCAN single point with density of states, 2 runs (14 atoms, 225 k-points, 1,377-point k-mesh for the density of states, spin-polarised): 36 s to 3.2 min each on 16 vCPUs.", "Of these, the runs added for the analysis of the shells (methods run: r²SCAN) used 9.6 vCPU-minutes.", "Of these, the runs added for the analysis of the Fermi level (methods run: r²SCAN) used 51 vCPU-minutes.", "A calculation may also rest on runs that weren't added for it."]}}